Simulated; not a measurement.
{"film": "amorphous InGaZnO₄ (cooled at 270 K/ps)", "defect": "an oxygen vacancy", "method": "Plane-wave PAW DFT in VASP 6.6.1, with the potentials In_d, Ga_d_GW, Zn, O and H, at 450 eV, in a periodic amorphous cell of about 72 metal atoms, made self-consistent at the one k-point (¼, ¼, ¼). Each run begins with a rough one in PBEsol, which in a charged cell gives a BRMIX warning, as it starts from neutral atoms. Every run is a single point at a structure that r²SCAN relaxed in our DFT code, in a cell that a learned potential had quenched. A defect's structure is a minimum from a search about one site. It needn't be the lowest there, nor its charge the stable one. The cell has one defect for about 100 O, and a uniform background cancels any charge. Its O are matched to the perfect film's by the least movement, which also names any vacant site, and a distance from the defect is from the nearest of that site and its H. r²SCAN and LAK are meta-GGAs, and HSE06 is a screened hybrid. A hyperfine coupling, as ESR or ENDOR sees it, is between the cell's one unpaired electron and a nucleus, with the atoms at rest, scalar relativity and no spin–orbit coupling. It has an isotropic (Fermi contact) part and a dipolar one, and its principal values include both. The core's polarisation is included for O, and left out for the metals. The nuclear g-factors are 5.586 for ¹H, −0.758 for ¹⁷O, 1.231 for ¹¹⁵In, 1.344 for ⁶⁹Ga and 0.350 for ⁶⁷Zn, from PySCF's table. An atom's spin is that within its own sphere, so the atoms' spins add up to less than one, and H's small sphere holds only about 37% of a neutral H atom's. The spread is the share of the atoms over which the spin lies, by the participation ratio of their spins' sizes. The pattern's standard deviation is that in field of all the ESR lines together, resolved splittings included, from the couplings of all the cell's In, Ga and H, taken as those isotopes, over all directions, at a g of 2 and in a much greater field. It isn't one line's width, and where one nucleus gives most of it, ESR may see separate lines. In, Ga and Zn count as bonded to O within 2.65, 2.35 and 2.5 Å, and to H within 2.45, 2.2 and 2.25, and H to O within 1.3.", "film's_making": "The film is modelled by 8 cubic, periodic and stoichiometric cells of 168 atoms, with no surface and no hydrogen of their own. A learned potential cooled each from a melt, at 270 K/ps from 1,900 to 700 K, at no pressure. r²SCAN relaxed the cells to zero pressure, though a cube keeps a shear stress of about 1 GPa, and aged them: it put a vacancy (neutral, and +2) or a proton at each O, or a hydride beside each metal atom, relaxed, undid that and relaxed again, and kept any form that was over 0.04 eV lower with no O–O or metal–metal bond. A wider search can still find lower ones. A sputtered or ALD film isn't made so, and its structure may differ.", "known_errors": "Such a form is almost never the stable one, and many sites have none. Of about 2,100, 99% lay over the mean of the two neighbouring charges in HSE06, and a neutral H atom by 1.7 to 3.2 eV. In eight small radicals in r²SCAN, each element's largest principal values were on average within 3% of those of PySCF with all electrons. In another, whose spin lies in a p orbital of O, r²SCAN's isotropic part there was 50% too large, and HSE06's 4%. At a Zn with spin in its d shell, the core's term that is left out can exceed the isotropic coupling. In six defects' cells in r²SCAN, four k-points moved the largest isotropic coupling by at most 3%, though in three the gap closed, so a larger cell, which wasn't tried, might not hold the electron so. LAK's and HSE06's values are at r²SCAN's structure, and would differ at their own. No second code has repeated a film.", "lab_check": "Against the largest principal values at ten nuclei, of interstitial Zn in ZnSe, H in CaF₂, muonium in MgO and the radicals ZnH, GaO and InO, HSE06's median miss was 5%, with eight within 30%, which passes our bars of 15% and three quarters. r²SCAN's was 5%, and LAK's 6%. But the only Ga and In among them, in GaO and InO, were 46 and 68% too small in HSE06, 30 and 44% in r²SCAN, and 10 and 12% in LAK. We found no measured coupling of a vacancy, or in a film.", "series": "Hyperfine couplings: oxygen vacancies in amorphous InGaZnO₄ (cooled at 270 K/ps)", "cell": {"name": "cell 8, site 81", "atoms_with_no_defect": "In24 Ga24 Zn24 O96", "side_Å": 12.96, "film's_density_g/cm³": 5.75}, "charge": "+1", "metals_about_the_vacant_site_in_the_perfect_film": "In3Ga", "atoms_within_4_Å_of_the_defect_or_described_below,_by_their_numbers_in_this_cell,_xyz_in_Å": "the vacant site: 0.00 0.00 0.00; In 13: 1.20 -0.61 0.64; In 1: -0.80 1.34 1.47; O 117: 0.26 -2.25 -0.28; In 11: -1.42 -1.42 -1.28; O 132: 2.11 1.11 -0.52; O 81: 0.17 -0.33 2.46; O 93: 0.42 -0.63 -2.71; Ga 33: 1.52 0.77 -2.28; O 105: 0.31 2.19 -2.28; O 127: -2.38 0.17 -2.14; O 91: -2.64 -2.05 0.29; O 103: 0.50 3.15 1.20; O 158: 2.75 -1.70 -1.35; O 112: 3.14 -0.89 1.41; In 5: 1.09 3.33 -0.75; O 148: -2.59 0.63 2.45; Ga 27: 1.46 -3.06 -1.47; O 87: -2.10 3.05 1.14; In 14: -1.56 -0.60 3.92; Zn 64: 4.11 1.42 -0.92", "about_this_form": ["A wider search in r²SCAN has since found a lower form at this site and charge."], "electrons": "one more than O²⁻, OH⁻, H⁻ and H₂ need", "spin's_spread": {"r²SCAN": 0.049, "LAK": 0.049, "HSE06": 0.042}, "atom_with_the_most_spin_in_its_sphere": {"r²SCAN": "O 81", "LAK": "O 81", "HSE06": "O 81"}, "nuclei,_which_are_any_H_and_the_atoms_with_the_most_spin_or_contact_density": [{"nucleus": "¹⁷O of atom 81", "neighbours_(and_how_many_O_each_metal_has)": "In at 2.12 Å (4 O), In at 2.18 Å (5 O), In at 2.27 Å (5 O)", "from_the_defect_Å": 2.49, "in_the_perfect_film": "In at 2.03 Å (5 O), In at 2.15 Å (5 O), In at 2.28 Å (6 O)", "moved_from_there_Å": 0.35, "spin_in_s,_p_and_d": {"r²SCAN": "0.011 0.150 0.000", "LAK": "0.011 0.150 0.000", "HSE06": "0.012 0.160 0.000"}, "isotropic_coupling_MHz": {"r²SCAN": -96, "LAK": -99, "HSE06": -96}, "principal_values_MHz": {"r²SCAN": [-67, -68, -154], "LAK": [-73, -74, -152], "HSE06": [-64, -65, -159]}}, {"nucleus": "¹¹⁵In of atom 1", "neighbours": "O at 2.16, 2.17, 2.18, 2.18 and 2.24 Å; nearest metal Ga at 2.87 Å", "from_the_defect_Å": 2.14, "in_the_perfect_film": "O at 2.11, 2.13, 2.21, 2.21, 2.28 and 2.28 Å; nearest metal Ga at 2.87 Å", "moved_from_there_Å": 0.17, "spin_in_s,_p_and_d": {"r²SCAN": "0.065 0.055 0.008", "LAK": "0.072 0.063 0.006", "HSE06": "0.075 0.054 0.009"}, "isotropic_coupling_MHz": {"r²SCAN": 1982, "LAK": 2049, "HSE06": 2098}, "principal_values_MHz": {"r²SCAN": [1915, 1922, 2109], "LAK": [1974, 1982, 2191], "HSE06": [2025, 2035, 2234]}}, {"nucleus": "¹¹⁵In of atom 13", "neighbours": "O at 2.10, 2.11, 2.12 and 2.27 Å; nearest metal In at 2.92 Å", "from_the_defect_Å": 1.49, "in_the_perfect_film": "O at 2.03, 2.05, 2.20, 2.20 and 2.24 Å; nearest metal In at 3.08 Å", "moved_from_there_Å": 1.2, "spin_in_s,_p_and_d": {"r²SCAN": "0.036 0.016 0.007", "LAK": "0.035 0.018 0.006", "HSE06": "0.041 0.017 0.008"}, "isotropic_coupling_MHz": {"r²SCAN": 1133, "LAK": 1015, "HSE06": 1176}, "principal_values_MHz": {"r²SCAN": [1102, 1108, 1189], "LAK": [978, 986, 1080], "HSE06": [1141, 1150, 1238]}}, {"nucleus": "¹⁷O of atom 132", "neighbours_(and_how_many_O_each_metal_has)": "Ga at 1.89 Å (4 O), Zn at 2.06 Å (4 O), In at 2.27 Å (4 O), In at 2.45 Å (5 O)", "from_the_defect_Å": 2.45, "in_the_perfect_film": "Ga at 1.91 Å (4 O), Zn at 2.04 Å (4 O), Zn at 2.11 Å (4 O), In at 2.29 Å (5 O)", "moved_from_there_Å": 0.48, "spin_in_s,_p_and_d": {"r²SCAN": "0.006 0.033 0.000", "LAK": "0.006 0.036 0.000", "HSE06": "0.007 0.031 0.000"}, "isotropic_coupling_MHz": {"r²SCAN": -57.1, "LAK": -56.2, "HSE06": -59.5}, "principal_values_MHz": {"r²SCAN": [-50.7, -50.8, -69.9], "LAK": [-49.7, -49.9, -69.1], "HSE06": [-52.9, -53.1, -72.6]}}, {"nucleus": "¹¹⁵In of atom 14", "neighbours": "O at 2.05, 2.14, 2.17, 2.22 and 2.27 Å; nearest metal In at 3.22 Å", "from_the_defect_Å": 4.26, "in_the_perfect_film": "O at 2.05, 2.12, 2.15, 2.18 and 2.22 Å; nearest metal In at 3.25 Å", "moved_from_there_Å": 0.16, "spin_in_s,_p_and_d": {"r²SCAN": "0.006 0.003 0.001", "LAK": "0.005 0.003 0.001", "HSE06": "0.006 0.003 0.001"}, "isotropic_coupling_MHz": {"r²SCAN": 169, "LAK": 131, "HSE06": 161}, "principal_values_MHz": {"r²SCAN": [164, 165, 176], "LAK": [127, 128, 139], "HSE06": [156, 157, 169]}}, {"nucleus": "⁶⁷Zn of atom 64", "neighbours": "O at 1.89, 2.06, 2.17 and 2.19 Å; nearest metal Zn at 2.96 Å", "from_the_defect_Å": 4.45, "in_the_perfect_film": "O at 1.90, 1.92, 2.04 and 2.31 Å; nearest metal Zn at 2.92 Å", "moved_from_there_Å": 0.49, "spin_in_s,_p_and_d": {"r²SCAN": "0.004 0.002 0.001", "LAK": "0.004 0.002 0.001", "HSE06": "0.004 0.002 0.001"}, "isotropic_coupling_MHz": {"r²SCAN": 19.3, "LAK": 17.2, "HSE06": 16.7}, "principal_values_MHz": {"r²SCAN": [18.6, 19.0, 20.2], "LAK": [16.4, 16.9, 18.2], "HSE06": [16.1, 16.4, 17.7]}}], "ESR_pattern's_standard_deviation_mT": {"whole": {"r²SCAN": 235.3, "LAK": 235.3, "HSE06": 247.7}, "without_the_nucleus_that_adds_most": {"r²SCAN": 118.0, "LAK": 105.3, "HSE06": 122.2}}, "run_times": ["r²SCAN single point with spin, and hyperfine couplings, in VASP (167 atoms): 1,226 s on 16 vCPUs (Intel Xeon).", "LAK single point with spin, and hyperfine couplings, in VASP (167 atoms): 1,476 s on 16 vCPUs (Intel Xeon).", "HSE06 single point with spin, and hyperfine couplings, in VASP (167 atoms): 4,271 s on 32 vCPUs (AMD EPYC)."]}